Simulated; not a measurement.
{"formula": "RbKAuSb", "space_group": "Ama2", "property": "refractive index and optical absorption", "method": {"name": "r²SCAN+rVV10 by independent particles, moved to HSE06's gap, without excitons, local fields, phonons or spin–orbit coupling", "program": "dft", "known_error": "In our tests on 54 crystals with direct gaps over 1.2 eV, it missed the refractive index measured below the gap by 3% on average, while Abbe numbers were about a quarter too high, and absorption near the edge was often only half the measured."}, "notes": ["If p, d or f levels of Au and Sb form a band edge, spin–orbit coupling mixes them, which can brighten a weak or forbidden transition, though not one that parity forbids, and can shrink the spread between polarisations.", "The onsets share the error of HSE06's gap. In our tests on 150 semiconductors to which it gave 1 to 4 eV, HSE06 missed the measured gap by 0.3 eV on average, and was up to about 1 eV too narrow in ionic ones.", "The remaining notes are on the crystal's structure and ground state.", "The gap in r²SCAN+rVV10 is typically 20 to 30% too narrow, by our tests."], "caution": "Some of these results are doubtful; see the notes after them.", "structure": {"cell": {"a": 6.635, "b": 7.874, "c": 10.66}, "sites": [["Rb", "4b", 0.25, 0.1708, 0], ["K", "4b", 0.25, 0.1703, 0.3366], ["Au", "4a", 0, 0, 0.677], ["Sb", "4b", 0.25, 0.2631, 0.6676]], "relaxed_in": "r²SCAN+rVV10", "starting_structure": "a calculated one from the Open Quantum Materials Database"}, "values": {"refractive_index_at_long_wavelengths": 2.71, "electronic_permittivity": 7.32, "refractive_index_at_589_nm": 3.5, "refractive_index_at_589_nm_by_polarisation": {"along a": 3.69, "along b": 3.93, "along c": 2.77}, "birefringence_at_long_wavelengths": 0.582, "birefringence_at_589_nm": 1.168, "abbe_number": null, "onset_of_direct_absorption_at_1_per_μm_eV": 1.94, "onset_above_band_gap_eV": 0.35, "onset_of_direct_absorption_at_10_per_μm_eV": 2.35, "direct_absorption_at_589_nm_per_μm": 2.0, "efficiency_of_an_ideal_solar_cell_0.5_μm_thick_by_direct_absorption_percent": 21.3}, "ground_state": {"method": "r²SCAN+rVV10", "program": "dft", "energy_above_hull_meV_per_atom": 6, "magnetic_order": "none"}, "notes_on_the_results": {"notes": ["Every transition is moved up by 0.30 eV, which makes the least direct gap 1.65 eV, as in HSE06. The band gap in HSE06 is 1.59 eV, and without phonons nothing is absorbed between the two.", "The transition across r²SCAN+rVV10's least direct gap, at Γ, is weak: its Kane energy 2|p|²/m is 0.41 eV, as a mean over polarisations (0.00 along a, 0.00 along b and 1.2 along c). The first transition at that point whose mean Kane energy is 1 eV or more lies 1.16 eV higher.", "Some polarisation reaches 1 per μm at 1.69 eV, and at 2.16 eV all of them do, a spread of 0.47 eV. By axis, it is first reached at 2.08 eV along a, 2.16 eV along b and 1.69 eV along c.", "Up to 9 eV, the mean ε₂, smoothed by 0.1 eV, has a peak of 17 at 3.1 eV.", "Light of 589 nm lies above the direct gap, so the index there is the real part of a complex one, which we haven't tested and which can change fast with the wavelength. The mean index rises by 0.5518 from 656 to 486 nm, for an Abbe number of 4.5, which doesn't count, since the crystal absorbs at or near those wavelengths.", "Sunlight (AM1.5G) offers 25.9 mA/cm² above the band gap of 1.59 eV, of which a film 500 nm thick on a mirror, with no reflection at its front, absorbs 18.1 by direct transitions. With only the radiative loss of a perfect absorber with that gap, a film's efficiency would be 21.3%.", "Spin–orbit coupling, which is left out, narrows the least direct gap by 0.07 eV, and may move the onsets by as much.", "The remaining notes are on the crystal's structure and ground state.", "The crystal lies 6 meV per atom above another structure of this formula, one from OQMD in space group P2_1/m."]}, "run_times": {"this_property": ["HSE06 single point with band energies (8 atoms, 64 k-points, bands at 1 k-point): 24 s on 16 vCPUs (Intel Xeon).", "r²SCAN+rVV10 single point with independent-particle optics (8 atoms, 72 k-points, 36-point k-mesh for the optics, 100 bands, k·p interpolation between the k-points): 63 s on 4 vCPUs (Intel Xeon).", "r²SCAN+rVV10 single point with independent-particle optics (8 atoms, 72 k-points, 1 k-point for the optics, 14 empty bands): 52 s on 4 vCPUs (Intel Xeon).", "Together these used 14 vCPU-minutes."]}}